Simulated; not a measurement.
{"fragment": "RuO(CH2CHCHCH2)", "formula": "RuC4H6O", "covered_by": "O*, 12 in the cell, or 8.9 a nm²", "face": "Ru(10-15)", "about": "Part of a network of reactions for the thermal atomic layer deposition of Ru on itself. The slab was cut from the crystal at rev-vdW-DF2's lattice (a = 2.711, c = 4.276 Å), and is 7.2 Å thick, with its lowest 50% of atoms held. It has narrow (0001) terraces, between steps of both close-packed sorts. In rev-vdW-DF2's tests of this slab with Cl, CO and an adatom, a finer k-mesh than the energies' moved an energy of adsorption by up to 0.01 eV (0.6%), a wider cell (where the site was the same) by 0.01 eV (0.6%), and more held layers by 0.13 eV (7.0%), where the percentages are of those energies' mean size.", "method": "Plane-wave PAW DFT in our DFT code. rev-vdW-DF2 made the structures and vibrations, from starts that learned potentials proposed, and r²SCAN+rVV10, optB88-vdW and RPBE are single points on those structures. optB88-vdW is close kin to rev-vdW-DF2, so their agreement shows little. RPBE has no dispersion, so it binds large fragments too weakly, to the slab and to each other. A star marks what is adsorbed. Energies are electronic, with no zero-point energy unless they say so. PET-MAD ran with D3 dispersion. The slab is Ru80, with its lowest 40 atoms held, in a cell of 1.35 nm² by 22.5 Å, with a dipole correction. Its k-mesh is 2×2 shifted for structures and 3×3 for energies, which are extrapolated from a Gaussian smearing of 0.2 eV. Each energy had a search for lower electronic states. rev-vdW-DF2's also tested for a magnet, and the other methods have spin only where it found one. In a bond or a structure the slab's atoms are marked (s) and the layer's (l), and z is from the slab's highest atom under the layer alone. Atoms count as bonded within 1.22 times the sum of their covalent radii plus 0.1 Å, and hollows of different stacking aren't told apart. Wavenumbers are with the slab held still, so by the reduced mass the stretch of a bond to one of its atoms is too low, by up to about half where that atom is much the lighter. The layer is held still too, so the stretch of a heavy atom's bond to one of its light atoms can be several times too low. The layer's copies are spectators, and whatever the equation names is added to them. Every structure has that same count, which stay whole on the slab but are arranged anew, and its energy is taken against the layer alone, as its own search arranged it, which needn't be the lowest way. What is added can squeeze the spectators into the rest of a small cell, which can cost more than on a wide face at this coverage. Only a metal atom that is added, bare or in a complex, may bond to spectators, and not if one of its ligands is their like. Any other bond to one counts as another species, and so as another step. Whether such a layer would form, or last at a process's temperature, isn't tested here.", "the_layer_alone_in_rev-vdW-DF2": {"copies_by_their_bonds": {"O to 3 Ru": 8, "O to 2 Ru": 4}}, "known_errors": ["Against 9 binding energies of H, O and small molecules on Ru, Rh and Ir, derived from measurements, the mean absolute error was 0.33 eV (29% of the mean size) in rev-vdW-DF2, 0.49 (43%) in r²SCAN+rVV10, 0.33 (29%) in optB88-vdW and 0.29 (25%) in RPBE. In rev-vdW-DF2, all of them were too strong. RPBE's error is mostly that of NH₃ and two alkanes, which it binds too weakly or not at all. In rev-vdW-DF2, 7 differences between them of over 0.2 eV (0.61 on average) were 25% off, and 100% had the right sign. So rev-vdW-DF2 missed our pass mark (0.2 eV and 25%, with differences under 50% off and 85% right in sign). Trends between faces are barely tested. No measured case had a halogen, a precursor or a large ligand, or was on Mo or a compound.", "In all 26 whole reactions that were checked against tabulated enthalpies (of metal halides, carbonyls and RuO₄), all four methods put the way from the gaseous precursor to the film too far uphill, by a mean 1.6 to 1.9 eV a molecule (47% to 57% of the mean size). Their spread doesn't show this error, and how it's shared among the steps is unknown.", "That check is of clean faces. Among spectators only two values were checked, water's binding among O on Ru and CO's barrier to burning among O on Rh (with 0.44 of a layer, against the measured 0.5), and the mean absolute error was 0.18 eV (20% of the mean size) in rev-vdW-DF2, 0.33 (37%) in r²SCAN+rVV10, 0.18 (21%) in optB88-vdW and 0.27 (30%) in RPBE. These are too few for a pass.", "A lower arrangement may exist. A fragment that is no step's reactant has seldom had such a start.", "Of 161 random states and tops on covered faces, a search twice as long from another seed found one lower by over 0.1 eV for 29 (18%), by 1.12 eV at most, and only a higher one for 25. It found one for 1 of the 2 that had none.", "In 14 random cases with no spin in the narrower cells, VASP's r²SCAN+rVV10 gave the saddles' heights over their two ends within 0.008 eV of this program's on average (1.0% of their mean size), and 0.04 eV at worst."], "search": "The learned potential PET-MAD relaxed 64 starts, and then 48 changes to the lowest. One more had DFT's state on the clean face, held while the spectators settled. Some were set aside, as it bonded to a spectator (21 starts). Another learned potential relaxed the lowest again. DFT relaxed 6 of the proposed structures.", "reaction": "Ru(solid) + 4 CH4(g) + H2O(g) → RuO(CH2CHCHCH2)* + 6 H2(g)", "its_energy_eV": {"covered": {"rev-vdW-DF2": 4.18, "r²SCAN+rVV10": 4.45, "optB88-vdW": 3.97, "RPBE": 6.26, "range": "2.29 eV, 49% of their mean size (0.48 eV without RPBE)", "signs": "agree"}, "clean": {"rev-vdW-DF2": 1.89, "r²SCAN+rVV10": 2.0, "optB88-vdW": 1.86, "RPBE": 3.65}}, "rise_from_the_clean_face_eV": {"rev-vdW-DF2": 2.28, "r²SCAN+rVV10": 2.45, "optB88-vdW": 2.11, "RPBE": 2.61, "range": "0.50 eV, 21% of their mean size (0.34 eV without RPBE)", "signs": "agree"}, "in_rev-vdW-DF2": {"bonded": "Ru to 6 Ru; C to 1 Ru (×2); O to 2 Ru", "bonded_on_the_clean_face": "Ru to 5 Ru; C to 2 Ru (×2); C to 1 Ru (×2); O to 1 Ru", "bonds_to_the_slab_Å": {"Ru1–Ru(s)": [2.47, 2.54, 2.69, 2.81, 2.82, 3.13], "C2–Ru(s)": [2.19], "C5–Ru(s)": [2.29], "O12–Ru(s)": [2.01, 2.02]}, "own_bonds_Å": {"C2–C5": 1.43, "Ru1–C7": 2.28, "C5–C7": 1.45, "Ru1–C9": 2.2, "C7–C9": 1.41, "Ru1–O12": 1.97}, "bader_charge_e": -0.4, "bader_charges_e": {"Ru1": 0.45, "C2": -0.18, "C5": -0.09, "C7": -0.09, "C9": -0.12, "O12": -0.79}, "work_function_eV": {"the_layer_alone": 6.38, "with_it": 5.64}, "wavenumbers_cm-1": "66 79 115 129 153 178 279 302 348 373 414 460 471 529 541 697 731 840 851 886 917 930 1024 1048 1166 1233 1356 1393 1424 1478 2914 3030 3038 3044 3079 3126", "to_the_nearest_spectators_Å": ["H3–O(l) 2.42", "H10–O(l) 2.58", "O12–O(l) 2.98"], "structure_Å": "Ru1 0.00 0.00 0.69; C2 -3.69 0.44 1.79; H3 -4.74 0.14 1.86; H4 -3.50 1.49 2.07; C5 -2.69 -0.53 2.13; H6 -3.04 -1.54 2.35; C7 -1.33 -0.24 2.53; H8 -0.81 -1.05 3.04; C9 -0.72 1.03 2.49; H10 -1.28 1.93 2.21; H11 0.18 1.21 3.08; O12 1.80 0.17 1.47; Ru(s) 1.12 0.09 -1.76; Ru(s) -1.24 1.25 -1.04; Ru(s) -0.96 -1.63 -1.00; Ru(s) -3.00 -0.33 -0.14; Ru(s) 2.24 1.60 0.10; Ru(s) 2.52 -1.12 0.09; O(l) -5.98 0.70 -0.14; O(l) -2.59 3.70 0.87; O(l) 4.44 -0.97 0.67"}, "run_times": ["a search for a fragment's layers with the learned potential PET-MAD (112 atoms): 3,385 s on 16 vCPUs (AMD EPYC).", "anneals by molecular dynamics, and relaxations with a learned potential, and not DFT (92 atoms): 122 s on one shared H100.", "relaxations with a learned potential, and not DFT, 2 runs (92 to 104 atoms): 2 s each on one shared H100.", "rev-vdW-DF2 relaxation of a slab in our DFT code, 11 runs (92 to 104 atoms): 61 to 1,065 s each on 16 vCPUs (AMD EPYC, Intel Xeon).", "rev-vdW-DF2 single point on a slab in our DFT code, with a search for lower electronic states, 4 runs (92 to 104 atoms): 49 to 1,648 s each on 16 vCPUs (AMD EPYC, Intel Xeon).", "a search for a fragment's poses with the learned potential PET-MAD (92 atoms): 924 s on 16 vCPUs (AMD EPYC).", "a search for a fragment's poses among spectators with the learned potential PET-MAD (104 atoms): 603 s on 16 vCPUs (Intel Xeon).", "a search for spectators' places around a held fragment with the learned potential PET-MAD (104 atoms): 122 s on 16 vCPUs (Intel Xeon).", "r²SCAN+rVV10 single point on a slab in our DFT code, with a search for lower electronic states, 2 runs (92 to 104 atoms): 301 to 337 s each on 16 vCPUs (AMD EPYC).", "optB88-vdW single point on a slab in our DFT code, with a search for lower electronic states, 2 runs (92 to 104 atoms): 114 to 159 s each on 16 vCPUs (AMD EPYC, Intel Xeon).", "RPBE single point on a slab in our DFT code, with a search for lower electronic states, 2 runs (92 to 104 atoms): 69 to 83 s each on 16 vCPUs (AMD EPYC).", "rev-vdW-DF2 force constants of an adsorbate by finite differences in our DFT code, 2 runs (104 atoms): 938 to 1,246 s each on 16 vCPUs (AMD EPYC, Intel Xeon)."]}